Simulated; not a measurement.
{"formula": "SiC", "space_group": "P3m1", "property": "effective masses", "method": {"name": "r²SCAN without spin–orbit coupling or phonons, as the bare bands' conductivity masses, averaged over each edge's carriers at 300 K", "program": "Our DFT code and BoltzTraP2 26.3.1", "known_error": "In our tests against HSE06 with spin–orbit coupling, r²SCAN's mean masses were 8% off for the electrons of 12 semiconductors and 13% off for the holes of nine, which were mostly too light."}, "notes": ["A carrier's mass is the harmonic mean over directions.", "The distance to the next band is the least at one k-point, among the states within 0.1 eV of the edge.", "Values are capped at 50 mₑ. A heavier mass is only rough, and the interpolation's noise can make it far too light.", "The remaining notes are on the crystal's structure and ground state.", "The gap in r²SCAN is typically 20 to 30% too narrow, by our tests."], "caution": "The crystal's structure or ground state is in some doubt; see the notes after the results.", "structure": {"cell": {"a": 3.079, "c": 52.865}, "sites": [["Si", "1a", 0, 0, 0], ["Si", "1a", 0, 0, 0.0953], ["Si", "1a", 0, 0, 0.238], ["Si", "1a", 0, 0, 0.4285], ["Si", "1a", 0, 0, 0.5238], ["Si", "1a", 0, 0, 0.7142], ["Si", "1a", 0, 0, 0.8095], ["Si", "1b", "1/3", "2/3", 0.0477], ["Si", "1b", "1/3", "2/3", 0.1905], ["Si", "1b", "1/3", "2/3", 0.3333], ["Si", "1b", "1/3", "2/3", 0.4761], ["Si", "1b", "1/3", "2/3", 0.619], ["Si", "1b", "1/3", "2/3", 0.7619], ["Si", "1b", "1/3", "2/3", 0.9048], ["Si", "1c", "2/3", "1/3", 0.1429], ["Si", "1c", "2/3", "1/3", 0.2856], ["Si", "1c", "2/3", "1/3", 0.3809], ["Si", "1c", "2/3", "1/3", 0.5714], ["Si", "1c", "2/3", "1/3", 0.6667], ["Si", "1c", "2/3", "1/3", 0.8571], ["Si", "1c", "2/3", "1/3", 0.9524], ["C", "1a", 0, 0, 0.0357], ["C", "1a", 0, 0, 0.131], ["C", "1a", 0, 0, 0.2738], ["C", "1a", 0, 0, 0.4642], ["C", "1a", 0, 0, 0.5595], ["C", "1a", 0, 0, 0.7499], ["C", "1a", 0, 0, 0.8453], ["C", "1b", "1/3", "2/3", 0.0835], ["C", "1b", "1/3", "2/3", 0.2262], ["C", "1b", "1/3", "2/3", 0.3691], ["C", "1b", "1/3", "2/3", 0.512], ["C", "1b", "1/3", "2/3", 0.6548], ["C", "1b", "1/3", "2/3", 0.7977], ["C", "1b", "1/3", "2/3", 0.9406], ["C", "1c", "2/3", "1/3", 0.1786], ["C", "1c", "2/3", "1/3", 0.3213], ["C", "1c", "2/3", "1/3", 0.4166], ["C", "1c", "2/3", "1/3", 0.6071], ["C", "1c", "2/3", "1/3", 0.7024], ["C", "1c", "2/3", "1/3", 0.8928], ["C", "1c", "2/3", "1/3", 0.9881]], "relaxed_in": "r²SCAN", "starting_structure": "a calculated one from the Materials Project"}, "values": {"electron_mass_mₑ": 0.49, "electron_masses_by_direction_mₑ": {"in the ab plane": 0.32, "along c": "over 50"}, "electron_density_of_states_mass_mₑ": 0.91, "effective_density_of_conduction_states_at_300_K_per_cm3": 2.2e+19, "conduction_bottom_at": "M", "distance_to_the_next_conduction_band_eV": 0.37, "hole_mass_mₑ": 1.7, "hole_masses_by_direction_mₑ": {"in the ab plane": 1.2, "along c": 11}, "hole_density_of_states_mass_mₑ": 2.0, "effective_density_of_valence_states_at_300_K_per_cm3": 7.2e+19, "valence_top_at": "Γ", "distance_to_the_next_valence_band_eV": 0.0}, "measured": ["Measured on SiC (phase not stated): electron mass 0.6 m_e (mean value).", "Measured on SiC (6H, P63mc): electron mass 0.42 m_e (in the basal plane).", "Measured on SiC (6H, P63mc): electron mass 0.61 m_e.", "Measured on SiC (4H, P63mc): electron mass 0.42 m_e (in the basal plane, 300 K, average perpendicular to c).", "Measured on SiC (α, wurtzite, P63mc): electron mass 0.6 m_e.", "Measured on SiC (6H, P63mc): electron mass 0.42 m_e (in the basal plane, 300 K, average perpendicular to c).", "Measured on SiC (phase not stated): hole mass 1 m_e.", "Measured on SiC (4H, P63mc): hole mass 0.66 m_e (in the basal plane, uppermost valence band, optically detected cyclotron resonance).", "Measured on SiC (4H, P63mc): hole mass 1.75 m_e (along c, 298 K).", "Measured on SiC (α, hexagonal, P63mc): hole mass 1 m_e.", "Measured on SiC (4H, P63mc): hole mass 0.66 m_e (in the basal plane, 298 K).", "Measured on SiC (6H, P63mc): hole mass 1.85 m_e (along c).", "Measured on SiC (6H, P63mc): hole mass 1 m_e (single overall value).", "Measured on SiC (4H, P63mc): hole mass 0.66 m_e (in the basal plane).", "Measured on SiC (6H, P63mc): hole mass 1.85 m_e (along c, 298 K)."], "ground_state": {"method": "r²SCAN", "program": "our DFT code", "energy_above_hull_meV_per_atom": 0, "magnetic_order": "none"}, "notes_on_the_results": {"notes": ["Electrons, whose edge lies at M: 0.32 mₑ in the ab plane and over 100000 along c, with a harmonic mean of 0.49. Their density-of-states mass, with all bands and valleys, is 0.91 mₑ. At the edge's own wavevector, the next band lies 0.39 eV higher. Among the states within 0.1 eV of the edge, that vertical distance falls to about 0.37 eV.", "Two bands meet at the valence top.", "The remaining notes are on the crystal's structure and ground state.", "Another structure of this formula is level with the crystal within the error of its estimate. The estimate rests on a stored DFT result in VASP's r²SCAN, shifted by a fit to the scale of our DFT code's r²SCAN. Only the shift depends on a structure that a learned potential relaxed."]}, "run_times": {"this_property": ["Our DFT code, r²SCAN single point with band energies, 7 runs (42 atoms, 64 k-points): from 7 s (bands at 1 k-point) to 93 s (bands at 320 k-points) on 16 vCPUs (AMD EPYC), summing to 4.6 min.", "BoltzTraP2, band interpolation and Boltzmann transport (42 atoms, 25 bands, 175 irreducible k-points): 36 s on 4 vCPUs (AMD EPYC).", "Together these used 76 vCPU-minutes."]}}